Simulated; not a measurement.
{"formula": "HfFe4P2", "space_group": "P4_2/mnm", "property": "Bader charges", "method": {"name": "r²SCAN, with Bader's analysis of the density", "program": "our DFT code", "known_error": "In our tests on over 100 crystals, our DFT code's and VASP's mean charges of an element differed by 0.01 e in the median, and by about 0.3 e at most, in perchlorates, where our DFT code's match a calculation with all the electrons."}, "notes": ["A Bader charge is not an oxidation state: in a salt it's usually smaller, and in an alloy it also counts how the atoms share the space.", "Our own script averages the atoms' charges, and gives any maximum of the density on a bond between two like atoms of a non-metal or metalloid to those atoms.", "Electrons between the atoms, as in an electride, count as an atom's unless the density has a maximum there.", "The values leave out spin–orbit coupling.", "The remaining notes are on the crystal's structure and ground state.", "r²SCAN puts the magnetic metals Cr, Fe and Co too low in energy beside many of their compounds, so one that has been made can seem unstable, most of all where that element is among its competing phases.", "r²SCAN can give a metal moments that are too large, or that the real one lacks, and can choose the wrong order."], "values": {"mean_charges_e": {"Hf": 1.77, "Fe": 0.21, "P": -1.3}, "mean_basin_volumes_Å3": {"Hf": 13.1, "Fe": 10.9, "P": 16.0}}, "structure": {"cell": {"a": 6.994, "c": 3.621}, "sites": [["Hf", "2a", 0, 0, 0], ["Fe", "8i", 0.1609, 0.5897, 0], ["P", "4f", 0.2899, 0.2899, 0]], "relaxed_in": "r²SCAN", "starting_structure": "a calculated one, made by putting other elements into a structure from the Materials Project or the Crystallography Open Database and relaxing it with the learned potential PET-OMat"}, "ground_state": {"method": "r²SCAN", "program": "our DFT code", "energy_above_hull_meV_per_atom": 7, "magnetic_order": "ferromagnetic"}, "run_times": {"this_property": ["Our DFT code, r²SCAN single point with Bader charges (14 atoms, 504 k-points, spin-polarised): 48 s on 16 vCPUs (AMD EPYC)."]}}